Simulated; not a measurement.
{"formula": "ZrCu2Zn9", "space_group": "P6/mmm", "property": "relaxed structure and formation energy", "method": {"name": "r²SCAN", "program": "dft", "known_error": "On alloys and other crystals with few anions or none in our tests, it missed measured formation enthalpies by 0.05 eV per atom and volumes by 1.5% on average. Its competing phases and elements may have used any of our builds. Put on one zero, their energies agreed within 0.13 meV per atom in nine of ten, but about one magnetic run in fifty ended in another state."}, "notes": ["A learned potential took the relaxation's first steps, and DFT finished it. No distortion of lower symmetry was looked for, except any that an order of spins or orbitals brings, so the crystal may be unstable against one.", "The hull is built from a list of measured and predicted phases of these elements, in the same method. Most of those were relaxed by a learned potential and then loosely by DFT, which in a few left the potential's cell as it was.", "In our tests the cohesive energies of 22 transition metals missed by 0.4 eV per atom on average, and a compound carries its elements' errors in proportion.", "The states at the Fermi level are averaged over about 0.1 eV.", "A label such as Zn1 counts that element's sites, in the structure's order.", "The formation energy is relative to ω-Zr (lower in r²SCAN than its usual form), fcc Cu and hcp Zn."], "values": {"formation_energy_eV_per_atom": -0.128, "energy_above_hull_meV_per_atom": 65, "cohesive_energy_eV_per_atom": 2.36, "band_gap_eV": 0.0, "states_at_fermi_level_per_eV_per_atom": 0.26, "unenhanced_sommerfeld_coefficient_mJ_per_K2_per_mol_of_atoms": 0.62, "density_g_per_cm3": 7.79, "volume_Å3_per_atom": 14.33, "magnetic_order": "none", "dimensions_of_bonding": 3, "is_polar": false, "nearest_neighbours_Å": {"Cu–Zn": 2.42, "Zr–Zr": 2.82}, "neighbours": {"Zr": "2 Zr at 2.82 Å and 12 Zn at 3.00 Å", "Cu": "9 Zn (3 at 2.42 and 6 at 2.61 Å) and 2 Cu at 2.82 Å", "Zn1": "2 Cu at 2.42 Å (180° apart) and 10 Zn (8 at 2.71 and 2 at 2.82 Å) [cuboctahedron]", "Zn2": "2 Cu at 2.61 Å, 8 Zn (2 at 2.64, 4 at 2.71 and 2 at 2.82 Å) and 2 Zr at 3.00 Å [anticuboctahedron]"}, "lowest_mixture_of_other_formulas": [{"formula": "ZrCu3Zn9", "space_group": "C2/m", "share_of_atoms": 0.516, "formation_energy_eV_per_atom": -0.195, "structure_is_by_analogy": true}, {"formula": "ZrCu2Zn10", "space_group": "Fmmm", "share_of_atoms": 0.309, "formation_energy_eV_per_atom": -0.183, "structure_is_from": "Alexandria"}, {"formula": "Zr5Zn39", "space_group": "C2/m", "share_of_atoms": 0.175, "formation_energy_eV_per_atom": -0.203, "structure_is_from": "the Materials Project"}], "energy_above_that_mixture_meV_per_atom": 65}, "structure": {"cell": {"a": 8.386, "c": 2.824}, "sites": [["Zr", "1a", 0, 0, 0], ["Cu", "2c", "1/3", "2/3", 0], ["Zn", "3f", 0.5, 0, 0], ["Zn", "6m", 0.182, 0.364, 0.5]], "relaxed_in": "r²SCAN", "before_relaxation": {"source": "a calculated one from the Alexandria database", "space_group": "P6/mmm", "cell": {"a": 8.481, "c": 2.888}, "sites": [["Zr", "1a", 0, 0, 0], ["Cu", "2c", "1/3", "2/3", 0], ["Zn", "3f", 0.5, 0, 0], ["Zn", "6m", 0.1817, 0.3634, 0.5]]}}, "notes_on_the_results": {"notes": ["Another structure of this formula, one from Alexandria in space group I4_1/amd, lies 53 meV per atom below the crystal. That structure has a formation energy of −0.181 eV per atom and 14.2 Å³ per atom, and is listed with 24 atoms in its primitive cell. On its own mesh of k-points, that structure's gap is zero in r²SCAN.", "No lower state came from starting with parallel or opposed spins."]}, "run_times": {"relaxation_and_ground_state": ["The learned potential PET-MAD, first guess at the structure, which DFT may not use (12 atoms): 19 s on 4 vCPUs (Intel Xeon).", "r²SCAN single point, 9 runs (12 atoms): from 15 s (72 k-points, spin-polarised) to 45 s (648 k-points) on 4 vCPUs (Intel Xeon), summing to 4.0 min.", "r²SCAN single point, 3 runs (24 atoms, spin-polarised, light settings): from 11 s (175 k-points) to 31 s (324 k-points) on 16 vCPUs (AMD EPYC), summing to 61 s.", "r²SCAN relaxation, 2 runs (12 atoms): 7 s (325 k-points, 7 steps) and 8 s (648 k-points, 5 steps) on 16 vCPUs (AMD EPYC).", "r²SCAN single point with band energies (12 atoms, 350 k-points, bands at 138 k-points): 13 s on 16 vCPUs (Intel Xeon).", "Together these used 41 vCPU-minutes."]}}